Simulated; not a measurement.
{"formula": "KSrPS4", "space_group": "Pnma", "property": "band gap under pressure", "method": {"name": "r²SCAN+rVV10, from cells of slightly less and more volume with the shape and atoms relaxed, at 0 K", "program": "dft", "known_error": "In our tests of r²SCAN on nine mostly stiff crystals without moments, the gap's dE/d ln V was on average 1.0 eV from the measured one and its dE/dP 7 meV per GPa, though a soft crystal's error per GPa can be many times that."}, "notes": ["The remaining notes are on the crystal's structure and ground state.", "The gap in r²SCAN+rVV10 is typically 20 to 30% too narrow, by our tests."], "structure": {"cell": {"a": 16.677, "b": 6.62, "c": 6.549}, "sites": [["K", "4c", 0.2117, 0.25, 0.0235], ["Sr", "4c", 0.4768, 0.25, 0.21], ["P", "4c", 0.4014, 0.25, 0.7214], ["S", "4c", 0.0222, 0.25, 0.8435], ["S", "4c", 0.3305, 0.25, 0.4696], ["S", "8d", 0.1224, 0.5028, 0.3981]], "relaxed_in": "r²SCAN+rVV10", "starting_structure": "a measured one from the Crystallography Open Database"}, "values": {"gap_slope_with_pressure_meV_per_GPa": -71.4, "gap_slope_with_log_volume_eV": 1.61, "least_direct_gap_slope_with_log_volume_eV": 1.76, "hydrostatic_bulk_modulus_GPa": 22.6}, "ground_state": {"method": "r²SCAN+rVV10", "program": "dft", "energy_above_hull_meV_per_atom": 0, "band_gap_eV": 2.99, "magnetic_order": "none"}, "notes_on_the_results": {"notes": ["With 2% less and more volume (steps of 0.02 in ln V), and the shape and atoms relaxed, the pressure changes by +0.47 and −0.43 GPa, which is a bulk modulus of 22.6 GPa. Each 1% of volume changes a by 0.31%, b by 0.23% and c by 0.46%.", "The r²SCAN+rVV10 gap changes by −33 meV when squeezed and by +31 meV when stretched, so dE/d ln V is 1.61 eV and dE/dP is −71.4 meV per GPa.", "The least direct gap changes by −36 meV when squeezed and by +34 meV when stretched, so its dE/d ln V is 1.76 eV and its dE/dP is −78.0 meV per GPa."]}, "run_times": {"this_property": ["r²SCAN+rVV10 relaxation in a fixed cell, 8 runs (28 atoms, 60 k-points): from 24 s (3 steps) to 49 s (6 steps) on 16 vCPUs (AMD EPYC), summing to 4.2 min.", "r²SCAN+rVV10 single point with band energies, 3 runs (28 atoms, 18 k-points): from 14 s (bands at 29 k-points) to 18 s (bands at 36 k-points) on 16 vCPUs (AMD EPYC), summing to 48 s.", "Together these used 80 vCPU-minutes."]}}